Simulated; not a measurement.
{"formula": "BiF3", "space_group": "P-3c1", "property": "dielectric response", "method": {"name": "r²SCAN perturbation theory, at 0 K", "program": "dft", "known_error": "In our tests of r²SCAN on salts of Pb or Bi, without spin–orbit coupling, no electronic permittivity under 10 was compared with a measurement."}, "notes": ["The indices and the reflectance, at normal incidence, hold well below the gap and above the vibrations, and the polarisability is by Clausius and Mossotti's relation. A single permittivity is a mean over directions, and the single index and the reflectance follow from the mean electronic permittivity. The principal indices are listed lowest first, and the birefringence is their spread.", "Tensors have x along a and y in the plane of a and b, and a Born tensor is that of the atom at its site's listed position, with a row for each direction of the field. An element's sites are numbered in the structure's order.", "The listed frequencies are harmonic, at Γ and transverse, with each degenerate set given once, and a negative one is imaginary. Stability away from Γ wasn't calculated.", "The remaining notes are on the crystal's structure and ground state.", "Without spin–orbit coupling, the gap in r²SCAN of a compound of Pb, Bi or Po can be far wider than the real one, as it is in PbTe and Bi₂Te₃.", "With spin–orbit coupling a gap in r²SCAN is usually too narrow, so it needn't be nearer the real one than the gap without."], "caution": "The crystal's structure or ground state is in some doubt; see the notes after the results.", "structure": {"cell": {"a": 7.042, "c": 7.173}, "sites": [["Bi", "6f", 0.3456, 0, 0.25], ["F", "2a", 0, 0, 0.25], ["F", "4d", "1/3", "2/3", 0.1811], ["F", "12g", 0.0644, 0.3749, 0.9203]], "relaxed_in": "r²SCAN", "starting_structure": "a calculated one from the Materials Cloud three-dimensional crystals database, as copied in the data set Massive Atomic Diversity"}, "values": {"static_permittivity": null, "electronic_permittivity": 3.63, "ionic_permittivity": null, "refractive_index": 1.91, "principal_refractive_indices": [1.903, 1.903, 1.912], "birefringence": 0.009, "reflectance_below_the_gap": 0.097, "electronic_polarisability_Å3_per_formula_unit": 5.73, "static_permittivity_tensor": null, "electronic_permittivity_tensor": [[3.62, 0, 0], [0, 3.62, 0], [0, 0, 3.66]], "born_charges_e": [{"site": "Bi", "mean": 4.95, "tensor": [[4.72, 0, 0], [0, 5.14, -0.05], [0, -0.4, 5.0]]}, {"site": "F1", "mean": -1.63, "tensor": [[-2.19, 0, 0], [0, -2.19, 0], [0, 0, -0.52]]}, {"site": "F2", "mean": -1.62, "tensor": [[-2.1, -0.03, 0], [0.03, -2.1, 0], [0, 0, -0.66]]}, {"site": "F3", "mean": -1.66, "tensor": [[-1.72, 0.24, 0.41], [0.25, -1.08, 0.19], [0.33, 0.23, -2.19]]}], "infrared_active_frequencies_cm-1": [-81, 49, 73, 99, 109, 145, 149, 173, 203, 206, 207, 242, 267, 286, 321, 337, 424], "permittivity_that_each_adds": null, "other_optical_frequencies_cm-1": [-15, -10, 35, 82, 87, 92, 119, 135, 137, 143, 175, 175, 191, 194, 210, 222, 235, 246, 251, 267, 267, 296, 327, 331, 336, 345, 389, 432, 439], "highest_polar_longitudinal_frequency_cm-1": 428}, "measured": ["Measured on BiF3 (cubic, Fm-3m): refractive index 1.74 (at 589 nm).", "Measured on BiF3 (phase not stated): refractive index 1.74 (at 589 nm).", "Measured on BiF3 (phase not stated): refractive index 1.64 (at 10000 nm)."], "ground_state": {"method": "r²SCAN", "program": "dft", "energy_above_hull_meV_per_atom": 11, "magnetic_order": "none"}, "notes_on_the_results": {"notes": ["The static permittivity is too unsure to count as a result. A vibration at Γ is imaginary, at 81i cm⁻¹, so in r²SCAN the crystal would distort, unless zero-point motion or heat holds it. The ions' response holds only at a minimum. Moving the atoms along the vibration at 81i cm⁻¹ would lower the space group to P3c1. From the electrons and the real vibrations alone, the static permittivity would be 144 in the plane of a and b and 32.2 along c, with a mean of 107.", "The lowest optical vibration's kinetic energy is 80% F and 20% Bi, and the highest one's 100% F.", "By site, the lowest vibration's kinetic energy is 62% F3 and 20% Bi.", "The structure's symmetry forbids piezoelectricity.", "The remaining notes are on the crystal's structure and ground state.", "The crystal lies 11 meV per atom above another structure of this formula, in space group Pnma."]}, "run_times": {"this_property": ["r²SCAN DFPT Γ-point phonons, permittivity and Born charges with their ground state (24 atoms, 48 k-points, further k-points of its own for the field's response): 48 s on 16 vCPUs (AMD EPYC)."]}}